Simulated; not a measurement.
{"formula": "Zr4SiN2", "space_group": "Cmcm", "property": "optical response and colour of a metal", "method": {"name": "r²SCAN", "program": "dft", "known_error": "In our tests on 21 metals, its reflectance near 633 nm missed the measured one by 4 percentage points in the median, but by 19 to 28 in copper, TiN and AuAl₂, and in an earlier test by 38 in VN."}, "notes": ["The spectrum is that of independent particles, without local fields or spin–orbit coupling. The free electrons' damping isn't calculated, but taken as 0.1 eV. The transitions between bands are smeared by 0.1 eV, and their lifetimes, which would smooth peaks and dips, are left out.", "A reflectance is a flat surface's at normal incidence, and the colour is that of its mirror reflection in daylight. They and ε are means over polarisations. The film is free-standing and has that mean ε, and the sunlight is AM1.5G. The sphere is far smaller than the wavelength, and a value for a range is a mean over photon energy.", "The lowest plasmon is taken as the first energy at which ε₁ rises through zero with an ε₂ under 2, or under 5 if that zero is sharp. The strongest peak of energy loss can lie far higher. Over 8 eV ε₁ often grazes zero, so the plasmon can be many eV wide, and another zero could have counted. Its energy hasn't been tested against measurement."], "values": {"unscreened_plasma_energy_of_free_electrons_eV": 2.88, "least_unscreened_plasma_energy_over_polarisations_eV": 2.11, "polarisation_of_plasmon_and_onset": "along a", "lowest_plasmon_eV": 16.56, "interband_onset_eV": null, "reflectance_percent": {"450 nm": 43, "550 nm": 51, "633 nm": 54, "650 nm": 54}, "permittivity_at_633_nm": {"ε1": -0.27, "ε2": 20}, "interband_ε2": {"0.5 eV": 46, "0.75 eV": 49, "1 eV": 41, "1.25 eV": 28, "1.5 eV": 25, "2 eV": 19, "3 eV": 12, "5 eV": 7.6}, "plasmonic_quality_−ε1/ε2_at_633_nm": 0.01, "colour_CIELAB": {"L*": 76, "a*": 1, "b*": 8, "C*": 8}, "sunlight_absorbed_by_an_opaque_piece_percent": 45, "daylight_through_a_10_nm_film_percent": 28, "width_of_hyperbolic_range_eV": 0.0, "absorption_of_a_small_sphere_in_water_um2_per_um3": {"400 to 700 nm": 17, "700 to 1350 nm": 5.2}, "mean_interband_ε2_from_800_to_2500_nm": 37}, "structure": {"cell": {"a": 3.429, "b": 10.951, "c": 11.455}, "sites": [["Zr", "4a", 0, 0, 0], ["Zr", "4c", 0, 0.425, 0.25], ["Zr", "8f", 0, 0.2677, 0.6082], ["Si", "4c", 0, 0.1073, 0.25], ["N", "8f", 0, 0.3659, 0.0623]], "relaxed_in": "r²SCAN", "starting_structure": "a calculated one from the Alexandria database"}, "ground_state": {"method": "r²SCAN", "program": "dft", "energy_above_hull_meV_per_atom": 67, "magnetic_order": "none"}, "notes_on_the_results": {"notes": ["The free electrons' plasma energy is 2.88 eV (3.5 along a, 2.1 along b and 2.8 along c). The plasmon is given for light polarised along a, where the crystal conducts best. That polarisation's ε₁ first rises through zero at 0.56 eV, but with an ε₂ of 42 that is too damped to count as a plasmon. The lowest zero that is sharp, or has little loss, is the plasmon at 16.56 eV.", "For light polarised along a, the ε₂ of the transitions between bands is already over 1 at 0.3 eV, the lowest energy that is looked at, so no onset is given. A clear window, in which it stays under 1 just above the plasmon, is looked for only where the plasmon lies under 5 eV.", "At 633 nm, by axis, ε is −1.2 + 18i along a, 0.11 + 19i along b and 0.29 + 22i along c. Depending on the polarisation, it reflects 53% along a, 52% along b and 55% along c, a contrast of 2 points by the unrounded values.", "The absorption of a small sphere of it in water has no strong, clear peak between 0.5 and 5 eV, but rises to 54 μm² per μm³ by 5 eV. The sphere's plasmon needs ε₁ near −3.5 and a small ε₂.", "From 6.13 eV to 7.84 eV, ε₁ is negative for one polarisation and positive for another, and that is the widest of several such stretches. But to count as hyperbolic it has to be larger in size than ε₂ in both, and no such range is 0.05 eV wide. Within that stretch it comes nearest at 7.64 eV, where ε is 1.2 + 7.1i along a, −0.35 + 6.8i along b and −1.3 + 5.7i along c."]}, "run_times": {"this_property": ["r²SCAN single point with independent-particle optics (14 atoms, 324 k-points, 106 empty bands): 43 min on 4 vCPUs (AMD EPYC)."]}}